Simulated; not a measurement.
{"formula": "Ag2SnF7", "space_group": "C2/c", "property": "band gap", "method": {"name": "HSE06, without phonons or spin–orbit coupling, but for the values that name the coupling", "program": "dft", "known_error": "We have no test on such magnets, and in our tests on 44 magnetic insulators of 3d metals HSE06 missed the measured gap by 0.7 eV on average."}, "notes": ["The least direct gap is taken within one spin.", "HSE06's band edges were sought on its k-mesh, at points where the ground state's bands lie at or near their edges, and where its own levels pointed to a narrower gap. So a place that symmetry doesn't fix is usually taken from those bands, and is only rough.", "That is with the moments along c, and is only an estimate, since a magnet's band edges may be other states in the two methods.", "Coordinates of k are in the reciprocal axes of the conventional cell.", "The remaining notes are on the crystal's structure and ground state.", "r²SCAN can choose the wrong magnetic order, or give one to a crystal that really has none."], "caution": "The crystal's structure or ground state is in some doubt; see the notes after the results.", "values": {"band_gap_eV": 0.74, "gap_type": "indirect", "valence_top_at": "near k = (1, 0.26, 0)", "conduction_bottom_at": "Γ", "least_direct_gap_eV": 0.84, "least_direct_gap_at": "near k = (0.77, 0.03, −0.52)", "band_gap_with_spin_orbit_eV": 0.73, "sizes_of_the_largest_moments_within_atomic_spheres_μB": {"Ag": 0.34, "F": 0.15}}, "structure": {"cell": {"a": 11.772, "b": 6.48, "c": 8.548, "beta": 124.18}, "sites": [["Ag", "8f", 0.1929, 0.0708, 0.2923], ["Sn", "4e", 0, 0.6336, 0.25], ["F", "4e", 0, 0.9729, 0.25], ["F", "8f", 0.1423, 0.2989, 0.0184], ["F", "8f", 0.1311, 0.3923, 0.3306], ["F", "8f", 0.1192, 0.2778, 0.6569]], "relaxed_in": "r²SCAN", "starting_structure": "a calculated one from the Alexandria database"}, "ground_state": {"method": "r²SCAN", "program": "dft", "energy_above_hull_meV_per_atom": 28, "band_gap_eV": 0.37, "band_gap_with_spin_orbit_eV": 0.36, "magnetic_order": "ferromagnetic", "kind_of_order_is_decided_in_this_method": false}, "notes_on_the_results": {"notes": ["Both edges belong to the minority spin.", "The gap with spin–orbit coupling is HSE06's, less the 0.01 eV that the coupling takes from the gap in r²SCAN on this structure.", "The remaining notes are on the crystal's structure and ground state.", "The magnetic order is undecided, since the lowest states are too close to rank with confidence.", "The gap depends on the order: in r²SCAN and on the same k-points, another state, with opposed spins and no net moment, has a gap that is 0.06 eV wider."]}, "run_times": {"this_property": ["HSE06 single point with band energies (20 atoms, 36 k-points, bands at 8 k-points, spin-polarised): 72 s on 16 vCPUs (AMD EPYC).", "PBEsol+U single point, 2 runs (20 atoms, 12 k-points, spin-polarised): 8 to 9 s each on 4 vCPUs (AMD EPYC).", "PBEsol+U search for the lowest filling of the orbitals (20 atoms, 12 k-points, spin-polarised, light settings): 2.4 min on 4 vCPUs (AMD EPYC).", "HSE06 single point with band energies (20 atoms, 36 k-points, bands at 8 k-points, spin-polarised): 6.0 min on 16 vCPUs (AMD EPYC).", "Together these used 2.1 vCPU-hours."]}}